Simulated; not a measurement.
{"formula": "CuMgVO4", "space_group": "Cmcm", "property": "point defect", "of": {"defect": "F on O's site", "site": ["O", "8g", 0.2479, 0.0231, 0.25]}, "method": {"name": "r²SCAN supercell at one k-point, searched from several starting structures in PBEsol, corrected for its size, and set against HSE06's band edges", "program": "VASP 6.6.1, with our DFT code for the band edges and the permittivity, and pydefect 0.10.1 for the correction"}, "notes": ["Charges from +1 to −1 were calculated, in a supercell of 84 atoms whose images lie 9.6 Å apart. There, at one mean-value k-point, away from Γ, VASP relaxed twelve defect structures with PBEsol, and then, with r²SCAN, the best at each charge that the defect held. A relaxation stops, often at its first step in the second functional, once it is predicted to gain under 4 meV more in the first or 8 meV in the second, and that gain is counted. One that runs out of steps may have up to 50 meV left. The size correction (after Kumagai and Oba) uses a static permittivity of 9.6 to 16.5 by axis. Of two sites it is on the one that is lowest at a charge of +1, by 0.27 eV in PBEsol. Its other charges were started only there, and on another site its levels may differ.", "F₂ and O₂ are taken as no richer than at 1000 K and 1 bar, and all else is at 0 K.", "The remaining notes are on the crystal's structure and ground state.", "r²SCAN binds monovalent Cu in oxides too weakly against divalent Cu and the metal, by about 0.1 eV for each Cu atom in our test against measurement. So it makes Cu₂O unstable against CuO and Cu, though the real one is stable.", "r²SCAN puts Cu's and Ag's filled d levels too high, so such a compound's gap is typically 0.8 to 1.5 eV too narrow, and can close."], "caution": "Some of these results are doubtful; see the notes after them.", "structure": {"cell": {"a": 5.7, "b": 8.624, "c": 6.246}, "sites": [["Cu", "4c", 0, 0.3362, 0.25], ["Mg", "4a", 0, 0, 0], ["V", "4c", 0, 0.6436, 0.25], ["O", "8f", 0, 0.2412, 0.5299], ["O", "8g", 0.2479, 0.0231, 0.25]], "relaxed_in": "r²SCAN", "starting_structure": "a calculated one from the Materials Project"}, "values": {"host_band_gap_eV": 2.64, "stable_charges": [1, 0], "further_charges_may_be_stable": true, "transition_levels": [{"charges": "+1/0", "above_valence_band_eV": 1.44, "below_conduction_band_eV": 1.2}], "formation_energy_with_fermi_level_at_valence_band_top_eV": {"+1": 0.18, "0": 1.62, "-1": 5.13}, "formation_energy_with_fermi_level_in_mid_gap_eV": 1.5, "growth_for_these_energies": {"favours_the_defect": "most", "chemical_potentials_from_elements_at_0_K_eV": {"F": -3.29, "O": -1.54}, "in_equilibrium_with": ["the phases into which the crystal would decompose, in its place", "elemental Cu", "solid CuO from the Materials Project", "solid Mg₂V₂O₇ from the Materials Project", "solid MgF₂ from the Materials Project", "solid Cu₂V₂O₇ from the Materials Project"]}, "unpaired_electrons": {"+1": 0, "0": 1}, "capture_of_a_carrier": {"charge_before": 0, "captures": "hole", "zero_phonon_line_eV": 1.44, "relaxation_energy_eV": 0.49, "mean_phonon_energy_meV": 66, "huang_rhys_factor": 7.5, "classical_barrier_to_nonradiative_capture_eV": 0.46, "emission_peak_if_radiative_eV": 0.95, "emission_width_at_300_K_eV": 0.46}}, "ground_state": {"method": "r²SCAN", "program": "our DFT code", "energy_above_hull_meV_per_atom": 19, "magnetic_order": "none"}, "notes_on_the_results": {"notes": ["Aligned by the mean electrostatic potential, HSE06's valence-band top lies 0.94 eV below r²SCAN's, and its conduction-band bottom 0.35 eV above r²SCAN's, whose gap is 1.35 eV with the supercell's settings. Unless it is said below, a deep level stays put while those edges move, so its depth changes by that edge's shift.", "At a charge of +1, it has 1 V at 1.91 Å and 2 Mg at 2.17 Å, where O had 1 V at 1.77 Å, 2 Mg at 2.12 Å and 1 Cu at 2.16 Å (of which 1 Cu is now 2.71 Å away). At a charge of 0, with one unpaired electron and 78% of the atoms' spin on one V, it has 1 V at 1.99 Å and 2 Mg at 2.13 Å, where O had 1 V at 1.77 Å, 2 Mg at 2.12 Å and 1 Cu at 2.16 Å (of which 1 Cu is now 2.64 Å away).", "These energies put the crystal 19 meV per atom above its competing phases of other formulas, which is within the functional's error, so it is taken as level with them, which narrows the chemical potentials' range or fixes them.", "At a charge of 0 the defect can capture a hole from the valence-band top, which frees 1.44 eV. The atoms then move, by 1.8 amu^½ Å in mass-weighted distance, and give 0.49 eV to phonons, so the emission peaks at 0.95 eV. Of that relaxation, 0.18 eV is the correction for the cell's size, mostly for the ions' polarisation beyond it. The motion and its forces are only those within the cell. By the forces that set off that motion, the phonons' mean energy is 66 meV, and so the Huang–Rhys factor is 7.5. That makes the band 0.42 eV wide at half its height in the cold, and 0.46 eV at 300 K. The two states' parabolas cross 0.46 eV up, which is the classical barrier to capture without light. Any error in HSE06's gap passes into these energies. Stiff modes rule the phonons' mean energy, so the Huang–Rhys factor is a lower bound. The hole is taken from its band's edge, though by this method it first traps itself in this crystal, by 0.19 eV, which would lower the zero-phonon line by as much. In our tests in GaN, this method's emission peaks were 0.15 to 0.9 eV too low.", "At a charge of −1 the extra electrons spread widely from each of the search's usual starting structures that settled in PBEsol, whose conduction band lies too low. A DX centre isn't ruled out.", "At a charge of −1, where it isn't stable, the last carriers may be the band's own, which only so small a cell holds near the defect. Only the nearest neighbours are listed, so longer bonds may be left out. In such a compound of V, HSE06's gap may be too wide as well as too narrow, and the levels' depths err with it. The edges' error also passes into the formation energies of charged states, and of those with a shallow or localised carrier."], "on_the_method": {"known_error": "Twenty donors' levels were 0.15 eV from measured ones on average, but the seven deeper than 0.1 eV were 0.4 off and the worst 1.4; formation energies were 0.5 eV off for Schottky and Frenkel pairs, nearly all in halides, and a like calculation of neutral oxygen vacancies was 0.8 eV off."}}, "run_times": {"this_property": ["Our DFT code, r²SCAN single point (14 atoms, 60 k-points): 9 s on 4 vCPUs (AMD EPYC).", "Our DFT code, HSE06 single point with band energies (14 atoms, 180 k-points, bands at 3 k-points): 1.7 min on 16 vCPUs (AMD EPYC).", "Our DFT code, r²SCAN single point with band energies (14 atoms, 180 k-points, bands at 4 k-points): 14 s on 4 vCPUs (AMD EPYC).", "Our DFT code, r²SCAN DFPT Γ-point phonons, permittivity and Born charges with their ground state (14 atoms, 128 k-points, further k-points of its own for the field's response): 36 s on 16 vCPUs (AMD EPYC).", "pydefect, finite-size charge corrections, 13 runs: 2 to 3 s each on 4 vCPUs (AMD EPYC), summing to 29 s.", "Its runs, timed or not, include those on the perfect crystal, and any on an element, but not those behind its hull of competing phases."]}}